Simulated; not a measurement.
{"formula": "ZrAgAuZn", "space_group": "F-43m", "property": "optical response and colour of a metal", "method": {"name": "r²SCAN", "program": "dft", "known_error": "In our tests on 21 metals, its reflectance near 633 nm missed the measured one by 4 percentage points in the median, but by 19 to 28 in copper, TiN and AuAl₂, and in an earlier test by 38 in VN."}, "notes": ["The spectrum is that of independent particles, without local fields or spin–orbit coupling. The free electrons' damping isn't calculated, but taken as 0.1 eV. The transitions between bands are smeared by 0.1 eV, and their lifetimes, which would smooth peaks and dips, are left out.", "A reflectance is a flat surface's at normal incidence, and the colour is that of its mirror reflection in daylight. They and ε are means over polarisations. The film is free-standing and has that mean ε, and the sunlight is AM1.5G. The sphere is far smaller than the wavelength, and a value for a range is a mean over photon energy. The dip is the lowest clear local minimum from 390 to 750 nm, and its place is only rough.", "r²SCAN puts the filled d bands of Ag and Au too high, so any transitions from them begin too low, in a true metal by some tenths of an eV.", "The lowest plasmon is taken as the first energy at which ε₁ rises through zero with an ε₂ under 2, or under 5 if that zero is sharp. The strongest peak of energy loss can lie far higher. Over 8 eV ε₁ often grazes zero, so the plasmon can be many eV wide, and another zero could have counted. Its energy hasn't been tested against measurement."], "values": {"unscreened_plasma_energy_of_free_electrons_eV": 3.85, "lowest_plasmon_eV": 12.5, "interband_onset_eV": null, "reflectance_percent": {"450 nm": 51, "550 nm": 47, "633 nm": 48, "650 nm": 50}, "permittivity_at_633_nm": {"ε1": 0.35, "ε2": 14}, "dip_in_reflectance": {"wavelength_nm": 580, "reflectance_percent": 46}, "interband_ε2": {"0.5 eV": 11, "0.75 eV": 40, "1 eV": 37, "1.25 eV": 31, "1.5 eV": 26, "2 eV": 14, "3 eV": 7.7, "5 eV": 15}, "colour_CIELAB": {"L*": 75, "a*": -1, "b*": -2, "C*": 2}, "sunlight_absorbed_by_an_opaque_piece_percent": 46, "daylight_through_a_10_nm_film_percent": 28, "absorption_of_a_small_sphere_in_water_um2_per_um3": {"400 to 700 nm": 19, "700 to 1350 nm": 5.1}, "mean_interband_ε2_from_800_to_2500_nm": 32}, "structure": {"cell": {"a": 6.546}, "sites": [["Zr", "4a", 0, 0, 0], ["Ag", "4b", 0.5, 0.5, 0.5], ["Au", "4c", 0.25, 0.25, 0.25], ["Zn", "4d", 0.75, 0.75, 0.75]], "relaxed_in": "r²SCAN", "starting_structure": "a calculated one from the Open Quantum Materials Database"}, "ground_state": {"method": "r²SCAN", "program": "dft", "energy_above_hull_meV_per_atom": 83, "magnetic_order": "none"}, "notes_on_the_results": {"notes": ["The mean ε₁ first rises through zero at 0.51 eV, but with an ε₂ of 23 that is too damped to count as a plasmon. The lowest zero that is sharp, or has little loss, is the plasmon at 12.50 eV.", "Up to 8 eV, the mean ε₂ of the transitions between bands has local peaks of 40 at 0.9 eV and 16 at 5.0 eV. It is already over 1 at 0.3 eV, the lowest energy that is looked at, so no onset is given. A clear window, in which it stays under 1 just above the plasmon, is looked for only where the plasmon lies under 5 eV.", "Between 0.5 and 5 eV, a small sphere of it in water absorbs with its most prominent peak at 2.96 eV, where its cross-section for each volume is 35 μm² per μm³ and ε is −0.87 + 8.1i. The sphere's plasmon needs ε₁ near −3.5 and a small ε₂."]}, "run_times": {"this_property": ["r²SCAN single point with independent-particle optics (4 atoms, 1,024 k-points, 59 bands, k·p interpolation between the k-points): 15 s on 4 vCPUs (AMD EPYC)."]}}